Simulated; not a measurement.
{"conductor": "Cu (fcc)", "boundary": "Σ3 (112)[1-10] symmetric tilt boundary", "disorientation_deg": 60.0, "guest": "Ti", "series": ["The resistance that guests add to the Σ3 (112)[1-10] symmetric tilt boundary of Cu (fcc)", "The resistance that Ti adds to conductors' grain boundaries"], "method": "Landauer transmission at zero bias between two semi-infinite perfect crystals, from plane-wave PAW DFT in our DFT code, in r²SCAN, PBEsol and LAK (the meta-GGA of Lebeda, Aschebrock and Kümmel), all on one structure. The junction's potential comes from a slab of 79 atoms, with about 15 Å or more of each crystal, k-points that span 38 Å or more, a Gaussian smearing of 0.1 eV and no search for lower electronic states. Each crystal's potential comes from a bulk run of its own. The plane waves fade out smoothly around 450 eV in r²SCAN, 360 eV in PBEsol and 570 eV in LAK. The conductance per area, G, is averaged over the electrons' energies at 300 K, with the atoms at rest, and is summed over 1,178 inequivalent k-points in r²SCAN, which the program refined. With G₁ and G₂ the perfect crystals' ballistic conductances, the specific resistance is 1/G − (1/G₁ + 1/G₂)/2, a formula that takes the arriving electrons' directions to be randomised. 1 fΩ m² is 10⁻¹⁵ Ω m². Those sizes and methods are of the cell with 6.39 guests per nm². The clean boundary has the same cutoffs, in its own repeat.", "structure_found_by": "The clean boundary is flat, ordered and at 0 K. 1,000 trials on interatomic potentials, ranked by the learned potential PET-MAD, proposed its forms. r²SCAN relaxed the best in a periodic bicrystal, whose boundaries are about 21 Å apart, and this is the lowest that ended soundly, or the simplest that ties with it. It was then set between two perfect crystals at r²SCAN's lattice, which were held at the offset of that bicrystal's grains, and r²SCAN relaxed the 27 Å between them again, in a slab with about 7 Å or more of each. At 1.6 guests per nm², a learned potential proposed the guest's sites, r²SCAN relaxed 7 of them, and the lowest sound one was taken. Each denser cell starts from that site in a smaller repeat, with no new search, so it needn't be the lowest form at its coverage, and whether it would form wasn't calculated. Every cell was relaxed as a bicrystal with guests at one of its two boundaries, whose grains could part and slide, and then between perfect crystals as the clean one was. The guests are an ordered array, and not a random one. The dilute guest had no moment over 0.1 μB, so no cell has spin.", "tests": "On 15 ordered grain boundaries in 11 conductors, 25 Å of each crystal in the slab changed the resistance by at most 0.5%. Relaxing a region about 10 Å thicker around each of those boundaries changed its resistance by at most 2%. As a second code, SIESTA with TBtrans repeated 200 of our smaller ordered boundaries in PBEsol, on the same structures and by the same formula. Of those, 95 had a guest, and 183 were drawn at random. It gave no result on 2 more. Our DFT code's whole resistance differed from SIESTA's by a median 1.3%, and by at most 20%. In seven null tests, in which the guest was the host's own atom in a shaken supercell, the resistance came within 1.5% of the clean boundary's, and our margin for a real change is twice that. Without the refined run, what the guests add in the main method moved by a median 0.2% of the clean boundary's resistance, and by at most 3%, in 51 cells of 19 cases. A null test at copper's coherent twin was then 3.6% off, so without that run the margin is 7% at a boundary that reflects under a tenth.", "lab_check": "We found no usable measurement of what a known amount of an impurity adds to a boundary's resistance. On elemental metals' clean boundaries this method missed its lab check, as in earlier studies, since real polycrystals resisted up to several times as much.", "the_dilute_site": {"about": "In r²SCAN, PBEsol and RPBE, on r²SCAN's structures, scaled to each method's lattice, at a fixed length and at 0 K. A negative energy favours the boundary over the guest's lowest site in the bulk. In 20 tests, twice the area moved such an energy by about 0.04 eV on average (3 to 6% of the mean size), and by 0.2 eV at most. The lab check above isn't of these energies.", "sort": "in place of Cu", "distance_from_the_boundary's_plane_A": 0.9, "segregation_energy_eV": {"r²SCAN": -0.21, "PBEsol": -0.18, "RPBE": -0.16}}, "by_coverage": [{"guests_per_nm2": 1.6, "guests'_spacing_along_their_rows_and_between_those_A": [8.0, 7.8], "doubts": ["Some of these results are doubtful; see the notes after them."], "results": {"r²SCAN": {"specific_resistance_fOhm_m2": 0.392, "conductance_per_fOhm_m2": 0.7816, "perfect_crystal's_ballistic_conductance_per_fOhm_m2": 1.13, "percent_of_channels_reflected": 30.6, "program's_estimate_of_the_k_sum's_error_in_the_conductance_percent": 0.7}, "PBEsol": {"specific_resistance_fOhm_m2": 0.394, "conductance_per_fOhm_m2": 0.7805, "perfect_crystal's_ballistic_conductance_per_fOhm_m2": 1.13, "percent_of_channels_reflected": 30.8, "program's_estimate_of_the_k_sum's_error_in_the_conductance_percent": 0.7}, "LAK": {"specific_resistance_fOhm_m2": 0.394, "conductance_per_fOhm_m2": 0.779, "perfect_crystal's_ballistic_conductance_per_fOhm_m2": 1.12, "percent_of_channels_reflected": 30.7, "program's_estimate_of_the_k_sum's_error_in_the_conductance_percent": 0.7}}, "clean_boundary's_specific_resistance_fOhm_m2": {"r²SCAN": 0.105, "PBEsol": 0.104, "LAK": 0.109}, "added_resistance_fOhm_m2": {"r²SCAN": 0.287, "PBEsol": 0.29, "LAK": 0.285}, "added_as_percent_of_the_clean": {"r²SCAN": 273, "PBEsol": 279, "LAK": 261}, "agreement": "All 3 methods with a value have it raise the resistance, by 261% to 279%.", "in_r²SCAN": {"guest's_neighbours_within_1.25_times_its_shortest_bonds_A": {"Cu": [2.51, 2.55, 2.55, 2.58, 2.58, 2.61, 2.61, 2.65, 2.83, 2.83, 2.89, 2.89, 2.96]}, "widening_over_the_clean_boundary_A": 0.11, "grains'_slide_from_the_start_A": 0.17, "largest_change_in_a_distance_under_3.5_A_from_the_start_A": 0.05, "guest's_Bader_charge_e": 1.43}, "notes_on_the_results": {"doubts": ["In r²SCAN and PBEsol and LAK this cell or the clean one lacks the second, refined self-consistent run, so their difference is less sure."]}}, {"guests_per_nm2": 3.19, "guests'_spacing_along_their_rows_and_between_those_A": [5.1, 6.2], "doubts": ["Some of these results are doubtful; see the notes after them."], "results": {"r²SCAN": {"specific_resistance_fOhm_m2": 0.482, "conductance_per_fOhm_m2": 0.7303, "perfect_crystal's_ballistic_conductance_per_fOhm_m2": 1.13, "percent_of_channels_reflected": 35.2, "program's_estimate_of_the_k_sum's_error_in_the_conductance_percent": 0.7}, "PBEsol": {"specific_resistance_fOhm_m2": 0.478, "conductance_per_fOhm_m2": 0.7332, "perfect_crystal's_ballistic_conductance_per_fOhm_m2": 1.13, "percent_of_channels_reflected": 35.1, "program's_estimate_of_the_k_sum's_error_in_the_conductance_percent": 0.7}, "LAK": {"specific_resistance_fOhm_m2": 0.487, "conductance_per_fOhm_m2": 0.7268, "perfect_crystal's_ballistic_conductance_per_fOhm_m2": 1.13, "percent_of_channels_reflected": 35.4, "program's_estimate_of_the_k_sum's_error_in_the_conductance_percent": 0.6}}, "clean_boundary's_specific_resistance_fOhm_m2": {"r²SCAN": 0.105, "PBEsol": 0.104, "LAK": 0.109}, "added_resistance_fOhm_m2": {"r²SCAN": 0.377, "PBEsol": 0.374, "LAK": 0.378}, "added_as_percent_of_the_clean": {"r²SCAN": 360, "PBEsol": 360, "LAK": 347}, "agreement": "All 3 methods with a value have it raise the resistance, by 347% to 360%.", "in_r²SCAN": {"guest's_neighbours_within_1.25_times_its_shortest_bonds_A": {"Cu": [2.47, 2.55, 2.55, 2.59, 2.59, 2.61, 2.63, 2.63, 2.87, 2.87, 2.98, 2.98, 3.02]}, "widening_over_the_clean_boundary_A": 0.2, "grains'_slide_from_the_start_A": 0.29, "largest_change_in_a_distance_under_3.5_A_from_the_start_A": 0.44, "guest's_Bader_charge_e": 1.42}, "notes_on_the_results": {"doubts": ["In r²SCAN and PBEsol and LAK this cell or the clean one lacks the second, refined self-consistent run, so their difference is less sure."]}}, {"guests_per_nm2": 6.39, "guests'_spacing_along_their_rows_and_between_those_A": [2.5, 6.2], "doubts": ["Some of these results are doubtful; see the notes after them."], "results": {"r²SCAN": {"specific_resistance_fOhm_m2": 0.545, "conductance_per_fOhm_m2": 0.6984, "perfect_crystal's_ballistic_conductance_per_fOhm_m2": 1.13, "percent_of_channels_reflected": 38.1, "program's_estimate_of_the_k_sum's_error_in_the_conductance_percent": 0.6}, "PBEsol": {"specific_resistance_fOhm_m2": 0.55, "conductance_per_fOhm_m2": 0.6965, "perfect_crystal's_ballistic_conductance_per_fOhm_m2": 1.13, "percent_of_channels_reflected": 38.3, "program's_estimate_of_the_k_sum's_error_in_the_conductance_percent": 0.6}, "LAK": {"specific_resistance_fOhm_m2": 0.554, "conductance_per_fOhm_m2": 0.6933, "perfect_crystal's_ballistic_conductance_per_fOhm_m2": 1.13, "percent_of_channels_reflected": 38.4, "program's_estimate_of_the_k_sum's_error_in_the_conductance_percent": 0.6}}, "clean_boundary's_specific_resistance_fOhm_m2": {"r²SCAN": 0.105, "PBEsol": 0.104, "LAK": 0.109}, "added_resistance_fOhm_m2": {"r²SCAN": 0.44, "PBEsol": 0.446, "LAK": 0.445}, "added_as_percent_of_the_clean": {"r²SCAN": 419, "PBEsol": 429, "LAK": 408}, "agreement": "All 3 methods with a value have it raise the resistance, by 408% to 429%.", "in_r²SCAN": {"guest's_neighbours_within_1.25_times_its_shortest_bonds_A": {"Cu": [2.49, 2.56, 2.56, 2.65, 2.65, 2.75, 2.77, 2.81, 2.81, 3.02, 3.03], "Ti": [2.53, 2.53]}, "widening_over_the_clean_boundary_A": 0.23, "grains'_slide_from_the_start_A": 0.49, "largest_change_in_a_distance_under_3.5_A_from_the_start_A": 0.28, "guest's_Bader_charge_e": 1.12}, "notes_on_the_results": {"doubts": ["From its start at the searched site the grains slid by 0.5 Å, and neighbours' distances changed by up to 0.3 Å. So the boundary has changed its form, and the added resistance includes that.", "In r²SCAN and PBEsol and LAK this cell or the clean one lacks the second, refined self-consistent run, so their difference is less sure."]}}], "the_boundary": {"about": "In r²SCAN, for the clean boundary in the periodic bicrystal. A bond joins atoms within 3.05 Å. An atom is disturbed if its neighbours lie, as a root mean square, over a tenth of the shortest bond from their places in either grain.", "lattice_constants_A": [3.576, 3.576, 3.576], "energy_J_m2": 0.663, "excess_volume_A3_per_A2": 0.1, "repeat's_area_A2": 15.7, "the_boundary's_plane_is": "no mirror or glide plane", "disturbed_atoms_per_nm2": 57.5, "net_bonds_missing_per_nm2": 6.4, "shortest_distances_A": {"bicrystal": {"Cu–Cu": 2.41}, "bulk": {"Cu–Cu": 2.53}}}, "structure_at_6.39_guests_per_nm2": {"guest's_place_among_the_atoms_between_counted_from_0": 20, "repeat_in_the_plane_A": [[2.5284, 0.0, 0.0], [0.0, 6.1932, 0.0]], "lower_crystal": {"fills_the_heights_below_A": 7.475, "vectors_A": [[-2.5284, 0.0, 0.0], [0.0, -6.1932, 0.0], [1.2642, -2.0644, 0.7299]], "atoms_A": [["Cu", -0.002, 2.607, 10.759]]}, "atoms_between_A": [["Cu", -0.002, 4.674, 7.838], ["Cu", 1.262, 2.612, 8.57], ["Cu", -0.002, 0.549, 9.297], ["Cu", 1.262, 4.679, 10.026], ["Cu", -0.002, 2.617, 10.76], ["Cu", 1.262, 0.556, 11.484], ["Cu", -0.002, 4.686, 12.21], ["Cu", 1.262, 2.624, 12.954], ["Cu", -0.002, 0.563, 13.669], ["Cu", 1.262, 4.691, 14.393], ["Cu", -0.003, 2.629, 15.156], ["Cu", 1.262, 0.571, 15.848], ["Cu", -0.003, 4.694, 16.57], ["Cu", 1.262, 2.634, 17.378], ["Cu", -0.003, 0.584, 18.014], ["Cu", 1.262, 4.702, 18.728], ["Cu", -0.003, 2.681, 19.676], ["Cu", 1.261, 0.575, 20.137], ["Cu", 1.261, 4.321, 21.131], ["Cu", -0.003, 6.148, 22.132], ["Ti", 1.261, 2.169, 22.376], ["Cu", -0.003, 4.214, 23.485], ["Cu", 1.261, 0.136, 24.251], ["Cu", -0.003, 2.189, 24.882], ["Cu", 1.261, 4.233, 25.671], ["Cu", -0.003, 0.11, 26.407], ["Cu", 1.261, 2.165, 27.11], ["Cu", -0.003, 4.229, 27.85], ["Cu", 1.261, 0.103, 28.588], ["Cu", -0.003, 2.168, 29.306], ["Cu", 1.261, 4.23, 30.039], ["Cu", -0.003, 0.101, 30.771], ["Cu", 1.262, 2.164, 31.497], ["Cu", -0.003, 4.229, 32.228], ["Cu", 1.262, 0.099, 32.959], ["Cu", -0.003, 2.164, 33.685], ["Cu", 1.262, 4.227, 34.417]], "upper_crystal": {"fills_the_heights_above_A": 34.781, "vectors_A": [[2.5284, 0.0, 0.0], [0.0, 6.1932, 0.0], [-1.2642, 2.0644, 0.7299]], "atoms_A": [["Cu", -0.002, 4.225, 32.227]]}}, "run_times": ["r²SCAN relaxation between two leads, in our DFT code (57 atoms): 13 s on one H200.", "r²SCAN relaxation of a bicrystal and its third vector, in our DFT code, 4 runs (116 to 232 atoms): 184 to 1,359 s each on 32 vCPUs (AMD EPYC, AMD EPYC 9755, Intel Xeon).", "r²SCAN relaxation between two leads, in our DFT code, 3 runs (57 to 228 atoms): 84 to 1,495 s each on 32 vCPUs (AMD EPYC, AMD EPYC 9755, Intel Xeon).", "r²SCAN transmission in our DFT code (316 atoms): 219 s on one H100.", "PBEsol transmission in our DFT code, 3 runs (79 to 316 atoms): 57 to 206 s each on one H100.", "LAK transmission in our DFT code, 2 runs (79 to 316 atoms): 66 to 320 s each on one H100.", "r²SCAN transmission in our DFT code, 3 runs (79 to 158 atoms): 612 to 1,288 s each on 32 vCPUs (AMD EPYC 9755, Intel Xeon).", "LAK transmission in our DFT code, 2 runs (79 to 158 atoms): 373 to 1,397 s each on 32 vCPUs (AMD EPYC).", "PBEsol transmission in our DFT code (158 atoms): 2,156 s on 32 vCPUs (AMD EPYC 9755).", "r²SCAN relaxation of a bicrystal and its third vector, in our DFT code, 2 runs (58 atoms): 71 to 584 s each on 16 vCPUs (AMD EPYC, Intel Xeon)."]}